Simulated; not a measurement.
{"step": "cyclo[C(CH2CH3)CH2CH2CHCH]* → EtCpH* + H*", "abbreviations": {"EtCpH": "1-ethylcyclopentadiene, C7H10"}, "face": "Rh(211)", "about": "Part of a network of reactions for the thermal atomic layer deposition of Rh on itself. The slab was cut from the crystal at rev-vdW-DF2's lattice (a = 3.811 Å), and is 8.4 Å thick, with its lowest 50% of atoms held. It has (111) terraces three atoms wide, between (100) steps. In rev-vdW-DF2's tests of this slab with Cl, CO and an adatom, a finer k-mesh than the energies' moved an energy of adsorption by up to 0.02 eV (1.3%), a wider cell (where the site was the same) by 0.006 eV (0.4%), and more held layers by 0.03 eV (1.7%), where the percentages are of those energies' mean size. The clean slab has no moment in rev-vdW-DF2, but r²SCAN+rVV10 has a magnetic state that is 2 meV an atom lower, which isn't used.", "method": "Plane-wave PAW DFT in our DFT code. rev-vdW-DF2 made the structures and vibrations, from starts that learned potentials proposed, and r²SCAN+rVV10, optB88-vdW and RPBE are single points on those structures. optB88-vdW is close kin to rev-vdW-DF2, so their agreement shows little, and RPBE has no dispersion, so it binds large fragments too weakly. A star marks what is adsorbed. Each fragment is alone in its cell on a clean face, where a film that grows is crowded and rough. Energies are electronic, with no zero-point energy unless they say so. The slab is Rh72, with its lowest 36 atoms held, in a cell of 1.07 nm² by 25 Å, with a dipole correction. Its k-mesh is 2×2 shifted for structures and 3×3 for energies, which are extrapolated from a Gaussian smearing of 0.2 eV. Each energy had a search for lower electronic states. rev-vdW-DF2's also tested for a magnet, and the other methods have spin only where it found one. Wavenumbers are with the slab held still, so by the reduced mass the stretch of a bond to one of its atoms is too low, by up to about half where that atom is much the lighter. Reactants and products are each at their lowest found, and apart, from runs that aren't among those timed here. Atoms count as bonded within 1.22 times the sum of their covalent radii plus 0.1 Å, and hollows of different stacking aren't told apart.", "search": "The learned potential PET-MAD began 18 scans and 40 guesses with the bonds half made, and refined the lowest, which it also tried at 24 other places. Another learned potential climbed from 32 copies of the lowest tops. DFT tried 4 of the lowest paths, and a lower one may exist. Moves between sites and conformers are taken to be faster than the step. One calculator jumped between all these structures, which is the likely cause of any warning on its trajectory's energy.", "known_errors": ["Against 15 barriers of small molecules on Ru, Rh, Ir and NiAl, derived from measurements (three are those of functionals that match molecular beams, one of them RPBE), the mean absolute error was 0.41 eV (46% of the mean size) in rev-vdW-DF2, 0.50 (55%) in r²SCAN+rVV10, 0.35 (39%) in optB88-vdW and 0.16 (18%) in RPBE. On average rev-vdW-DF2 put the 7 from the gas 0.56 eV (77%) too low, the 5 splittings on the surface 0.29 eV (31%) too low and the 3 recombinations 0.28 eV (22%) too high. In rev-vdW-DF2, 29 differences between them of over 0.2 eV (0.87 on average) were 58% off, and 86% had the right sign. So rev-vdW-DF2 missed our pass mark (0.2 eV and 25%, with differences under 50% off and 85% right in sign). RPBE met it. Trends between faces are barely tested. No measured case had a halogen, a precursor or a large ligand, or was on Mo or a silicide.", "A random 162 steps were searched again on PET-MAD alone, about three times as hard and from another seed. In rev-vdW-DF2 its top was over 0.1 eV lower (about 14% of a typical barrier) in 24, and that much higher in 11. Only 10 of the lower ones were converged saddles that lead to the products, and those were at most 0.5 eV lower.", "As a test of the program alone, VASP made r²SCAN+rVV10 single points on the same structures for 1099 steps of smaller fragments without spin. Its barriers differed from our DFT code's by a mean 0.004 eV (0.6% of their mean size), and by at most 0.03."], "outcome": "The top is a saddle that was converged on DFT's forces, with a negative curvature along its mode. DFT relaxations from its two sides gave the structures before and after it. Those could stop at 0.05 eV/Å, so either may be a shelf and no true minimum.", "top_above_the_reactants_eV": {"rev-vdW-DF2": 0.18, "r²SCAN+rVV10": 0.18, "optB88-vdW": 0.26, "RPBE": 0.33, "range": "0.15 eV, 63% of their mean size (0.08 eV without RPBE)"}, "reaction_energy_eV": {"rev-vdW-DF2": -0.49, "r²SCAN+rVV10": -0.53, "optB88-vdW": -0.45, "RPBE": -0.36, "range": "0.17 eV, 37% of their mean size (0.08 eV without RPBE)", "signs": "agree"}, "rates": {"about": "By transition-state theory, at kT/h over the highest in free energy of the top and the two sides, with no tunnelling, diffusion or count of equivalent paths. Where two fragments meet, a constant is per site, and is to be multiplied by both coverages. The adsorbate's atoms vibrate harmonically on a rigid slab, with imaginary modes and those under 50 cm⁻¹ raised to that, which understates the entropy of what is loosely bound.", "°C": [200, 300, 400], "forward": {"rev-vdW-DF2_zero_point_change_to_the_top_eV": -0.14, "rev-vdW-DF2_prefactor_over_the_top_at_300_°C_per_s": "2.7e+12", "log10_rate_constant_per_s": {"rev-vdW-DF2": [12.0, 12.1, 12.2], "r²SCAN+rVV10": [11.9, 12.1, 12.2], "optB88-vdW": [11.1, 11.4, 11.6], "RPBE": [10.4, 10.8, 11.1], "range": [1.6, 1.3, 1.1], "range_without_RPBE": [0.9, 0.7, 0.6]}}, "backward": {"rev-vdW-DF2_zero_point_change_to_the_top_eV": -0.01, "rev-vdW-DF2_prefactor_over_the_top_at_300_°C_per_s": "6.1e+12", "log10_rate_constant_per_s": {"rev-vdW-DF2": [5.7, 7.0, 7.9], "r²SCAN+rVV10": [5.3, 6.6, 7.5], "optB88-vdW": [5.3, 6.7, 7.6], "RPBE": [5.5, 6.8, 7.7], "range": [0.4, 0.4, 0.4], "range_without_RPBE": [0.4, 0.4, 0.4]}}}, "in_rev-vdW-DF2": {"apart": {"cyclo[C(CH2CH3)CH2CH2CHCH]*": "H to 1 Rh; C to 1 Rh (×2); C to 2 Rh", "EtCpH*": "C to 1 Rh (×4)", "H*": "H to 2 Rh"}, "along_the_path": {"before": {"eV_against_the_top_on_the_structures_mesh": -0.1, "parting_C13–H14_Å": 1.18, "bonded": "C to 1 Rh (×4); H to 1 Rh"}, "top": {"eV_against_the_top_on_the_structures_mesh": 0.0, "parting_C13–H14_Å": 1.47, "bonded": "C to 1 Rh (×4); H to 1 Rh"}, "after": {"eV_against_the_top_on_the_structures_mesh": -0.45, "parting_C13–H14_Å": 2.53, "bonded": "C to 1 Rh (×4); H to 2 Rh"}}, "at_the_top": {"bonds_to_the_slab_Å": {"C8–Rh(s)": [2.15], "C9–Rh(s)": [2.18], "C11–Rh(s)": [2.12], "C13–Rh(s)": [2.23], "H14–Rh(s)": [1.71]}, "own_bonds_Å": {"C1–C5": 1.53, "C5–C8": 1.51, "C8–C9": 1.43, "C9–C11": 1.47, "C11–C13": 1.46, "C8–C16": 1.53, "C13–C16": 1.53}, "bader_charge_e": -0.03, "bader_charges_e": {"C1": 0.02, "C5": 0.05, "C8": -0.07, "C9": -0.09, "C11": -0.09, "C13": -0.08, "C16": 0.04}, "work_function_eV": {"clean": 5.15, "with_it": 4.17}, "d_band_centre_of_the_bonded_atoms_when_clean_eV": -1.59, "largest_move_of_a_slab_atom_Å": 0.11, "wavenumbers_cm-1": "809i 58 82 100 103 145 219 237 258 341 379 409 452 572 581 650 728 747 790 815 854 899 934 940 958 1023 1031 1041 1067 1123 1138 1186 1217 1233 1263 1297 1301 1355 1382 1387 1399 1430 1436 1623 2699 2871 2875 2897 2921 2978 3010 3051 3074 3087", "structure_Å": "C1 0.00 0.00 2.52; H2 0.20 0.25 1.46; H3 0.93 0.15 3.08; H4 -0.75 0.72 2.89; C5 -0.51 -1.43 2.65; H6 -1.53 -1.52 2.20; H7 -0.68 -1.66 3.73; C8 0.40 -2.49 2.08; C9 0.08 -3.89 2.10; H10 -0.87 -4.31 2.42; C11 1.32 -4.68 2.10; H12 1.38 -5.67 2.55; C13 2.46 -3.76 2.02; H14 3.05 -3.59 0.69; H15 3.40 -4.03 2.52; C16 1.91 -2.35 2.24; H17 2.36 -1.58 1.59; H18 2.13 -2.05 3.29; Rh(s) -0.10 -3.10 0.07; Rh(s) 2.03 -4.82 0.11"}}, "run_times": ["a search for a fragment's poses with the learned potential PET-MAD (90 atoms): 750 s on 16 vCPUs (AMD EPYC).", "a search for a step's saddles with the learned potential PET-MAD (90 atoms): 768 s on 16 vCPUs (AMD EPYC).", "rev-vdW-DF2 search for a saddle and its ends in our DFT code, with the learned potential PET-MAD choosing the steps, 2 runs (90 atoms): 429 to 2,035 s each on 16 vCPUs (AMD EPYC, Intel Xeon).", "rev-vdW-DF2 relaxation of a slab in our DFT code (72 atoms): 34 s on 16 vCPUs (AMD EPYC).", "rev-vdW-DF2 single point on a slab in our DFT code, with a search for lower electronic states, 3 runs (72 to 90 atoms): 25 to 421 s each on 16 vCPUs (AMD EPYC).", "r²SCAN+rVV10 single point on a slab in our DFT code, with a search for lower electronic states, 2 runs (72 to 90 atoms): 122 to 170 s each on 16 vCPUs (AMD EPYC).", "optB88-vdW single point on a slab in our DFT code, with a search for lower electronic states, 2 runs (72 to 90 atoms): 38 to 59 s each on 16 vCPUs (AMD EPYC).", "RPBE single point on a slab in our DFT code, with a search for lower electronic states, 2 runs (72 to 90 atoms): 29 to 44 s each on 16 vCPUs (AMD EPYC).", "searches for saddles and their ends with a learned potential, and not DFT (90 atoms): 22 s on one shared H100.", "rev-vdW-DF2 force constants of an adsorbate by finite differences in our DFT code, 3 runs (90 atoms): 1,114 to 1,193 s each on 16 vCPUs (Intel Xeon)."]}